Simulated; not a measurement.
{"formula": "Ba3WO6", "space_group": "Fm-3m", "property": "dielectric response", "method": {"name": "r²SCAN perturbation theory, at 0 K", "program": "dft", "known_error": "In our tests against measurements, in r²SCAN, electronic permittivities under 5, in transition metals' compounds, were typically 10% off (4 crystals)."}, "notes": ["The indices and the reflectance, at normal incidence, hold well below the gap and above the vibrations, and the polarisability is by Clausius and Mossotti's relation.", "Tensors have x along a and y in the plane of a and b, and a Born tensor is that of the atom at its site's listed position, with a row for each direction of the field. An element's sites are numbered in the structure's order.", "The listed frequencies are harmonic, at Γ and transverse, with each degenerate set given once, and a negative one is imaginary. Stability away from Γ wasn't calculated.", "The values leave out spin–orbit coupling.", "The remaining notes are on the crystal's structure and ground state.", "A real form can lie above another if it is made at high pressure or temperature. DFT can also misrank two forms, as r²SCAN puts rutile above anatase, and hcp Co above bcc.", "In a wide-gap oxide of Ti, V, Nb, Ta, Mo or W, the gap in r²SCAN is typically 0 to 15% below the measured edge of absorption, by our tests."], "structure": {"cell": {"a": 8.853}, "sites": [["Ba", "4a", 0, 0, 0], ["Ba", "8c", 0.25, 0.25, 0.25], ["W", "4b", 0.5, 0.5, 0.5], ["O", "24e", 0.2831, 0, 0]], "relaxed_in": "r²SCAN", "starting_structure": "a calculated one from the Materials Project"}, "values": {"static_permittivity": null, "electronic_permittivity": 4.19, "ionic_permittivity": null, "refractive_index": 2.05, "principal_refractive_indices": [2.046, 2.046, 2.046], "birefringence": 0.0, "reflectance_below_the_gap": 0.118, "electronic_polarisability_Å3_per_formula_unit": 21.3, "static_permittivity_tensor": null, "electronic_permittivity_tensor": [[4.19, 0, 0], [0, 4.19, 0], [0, 0, 4.19]], "born_charges_e": [{"site": "Ba1", "mean": 3.35}, {"site": "Ba2", "mean": 2.76}, {"site": "W", "mean": 7.52}, {"site": "O", "mean": -2.73, "tensor": [[-4.71, 0, 0], [0, -1.75, 0], [0, 0, -1.75]]}], "infrared_active_frequencies_cm-1": [-68, 136, 243, 569], "permittivity_that_each_adds": null, "other_optical_frequencies_cm-1": [-173, -63, 49, 373, 601, 850], "highest_polar_longitudinal_frequency_cm-1": 722}, "ground_state": {"method": "r²SCAN", "program": "dft", "energy_above_hull_meV_per_atom": 106, "magnetic_order": "none"}, "notes_on_the_results": {"notes": ["The static permittivity is too unsure to count as a result. A vibration at Γ is imaginary, at 173i cm⁻¹, so in r²SCAN the crystal would distort, unless zero-point motion or heat holds it. The ions' response holds only at a minimum. Moving the atoms along the vibration at 173i cm⁻¹ would lower the space group to I4/m, R-3 or C2/m, or further, depending on how its components are combined. From the electrons and the real vibrations alone, the static permittivity would be 14.7.", "The lowest optical vibration's kinetic energy is 100% O, and the highest one's 100% O.", "The structure's symmetry forbids piezoelectricity.", "The remaining notes are on the crystal's structure and ground state.", "The crystal lies 106 meV per atom above another structure of this formula, one built by analogy with a form of Sr₃WO₆, in space group P1."]}, "run_times": {"this_property": ["r²SCAN DFPT Γ-point phonons, permittivity and Born charges with their ground state (10 atoms, 4×4×4 k-mesh, 4×4×4 k-mesh for the field's response in a reduced basis): 3.0 min on 4 vCPUs (AMD EPYC)."]}}